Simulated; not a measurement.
{"formula": "LaMg5", "space_group": "P6/mmm", "property": "Bader charges", "method": {"name": "r²SCAN, with Bader's analysis of the density", "program": "our DFT code", "known_error": "In our tests on over 100 crystals, our DFT code's and VASP's mean charges of an element differed by 0.01 e in the median, and by about 0.3 e at most, in perchlorates, where our DFT code's match a calculation with all the electrons."}, "notes": ["A Bader charge is not an oxidation state: in a salt it's usually smaller, and in an alloy it also counts how the atoms share the space.", "Our own script averages the atoms' charges, and gives any maximum of the density on a bond between two like atoms of a non-metal or metalloid to those atoms.", "Electrons between the atoms, as in an electride, count as an atom's unless the density has a maximum there."], "caution": "Some of these results are doubtful; see the notes after them.", "values": {"mean_charges_e": {"La": 1.09, "Mg": null}, "mean_basin_volumes_Å3": {"La": 31.6, "Mg": 17.4}, "electrons_outside_the_atoms_per_formula_unit": null}, "structure": {"cell": {"a": 6.056, "c": 4.962}, "sites": [["La", "1a", 0, 0, 0], ["Mg", "2c", "1/3", "2/3", 0], ["Mg", "3g", 0.5, 0, 0.5]], "relaxed_in": "r²SCAN", "starting_structure": "a calculated one from the Open Quantum Materials Database"}, "ground_state": {"method": "r²SCAN", "program": "our DFT code", "energy_above_hull_meV_per_atom": 35, "magnetic_order": "none"}, "notes_on_the_results": {"notes": ["The density has maxima away from the nuclei, whose 3.87 electrons per formula unit belong to no atom.", "Some are so faint that a small change of the density could remove them. Mg has +0.56 e with them and about −0.22 without, so its charge is not settled.", "The basins leave out 25% of the cell, where the density is under 0.001 electrons per bohr³ or belongs to no atom.", "The remaining notes are on the crystal's structure and ground state.", "The crystal's relaxation began in space group P-62m with 6 atoms in the primitive cell, and ended within 0.03 Å of the higher symmetry of space group P6/mmm."]}, "run_times": {"this_property": ["Our DFT code, r²SCAN single point with Bader charges (6 atoms, 640 k-points): 36 s on 4 vCPUs (Intel Xeon)."]}}